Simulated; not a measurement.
{"formula": "Rb2NaNpCl6", "space_group": "P2_1/c", "property": "magnetic ground state among collinear orders", "method": {"name": "r²SCAN+U (U = 1 eV on Np)", "program": "dft", "known_error": "Our tests don't give its error for the magnetic order of a compound of Np or Pu, and it can choose the wrong order, or give one to a crystal that really has none."}, "notes": ["The moments are spins alone, and a site's is that within a sphere whose radius is about 0.4 of its atom's shortest bond.", "The values with spin–orbit coupling rest on a further run, with no atom moved and the spins started along c. All the others leave it out. A small change in an actinide's spin doesn't show that the coupling matters little.", "The moments on neptunium are the spins alone, without the orbital moment, which opposes the spin and is usually as large or larger. The real moments on neptunium, and their order, may be quite different, or they may vanish.", "With spin–orbit coupling a gap in r²SCAN+U is usually too narrow, so it needn't be nearer the real one than the gap without."], "caution": "Some of these results are doubtful; see the notes after them.", "values": {"magnetic_order": "ferromagnetic", "kind_of_order_is_decided_in_this_method": false, "net_moment_μB_per_formula_unit": 4.0, "magnetisation_T": 0.15, "site_moments_μB": {"Np": 3.7}, "with_spin_orbit": {"sizes_of_spin_moments_μB": {"Np": 3.57}, "net_spin_moment_μB_per_formula_unit": 3.88}, "without_it_on_the_same_k_points": {"sizes_of_spin_moments_μB": {"Np": 3.7}, "net_spin_moment_μB_per_formula_unit": 4.0}, "list_of_orders": [{"order": "parallel spins", "energy_meV_per_magnetic_atom": 0}, {"order": "spins opposed in all of the Np–Np pairs at 7.45 Å and none at 7.59 Å", "energy_meV_per_magnetic_atom": 0.0}, {"order": "spins opposed in all of the Np–Np pairs at 7.45 Å and all at 7.59 Å", "energy_meV_per_magnetic_atom": 0.1}, {"order": "spins opposed in none of the Np–Np pairs at 7.45 Å and half at 7.59 Å", "energy_meV_per_magnetic_atom": 0.1}]}, "structure": {"cell": {"a": 7.449, "b": 7.8, "c": 13.014, "beta": 124.53}, "sites": [["Rb", "4e", 0.2324, 0.0614, 0.751], ["Na", "2a", 0, 0, 0], ["Np", "2d", 0.5, 0, 0.5], ["Cl", "4e", 0.1594, 0.2014, 0.4555], ["Cl", "4e", 0.2633, 0.7063, 0.4601], ["Cl", "4e", 0.3329, 0.0232, 0.2508]], "relaxed_in": "r²SCAN+U (U = 1 eV on Np)", "starting_structure": "a calculated one from the Alexandria database"}, "ground_state": {"method": "r²SCAN+U", "program": "dft", "energy_above_hull_meV_per_atom": 22}, "notes_on_the_results": {"notes": ["By their coarse meshes of k-points, the list's energies can be several meV off.", "The magnetic order is undecided, since the lowest states are too close to rank with confidence. One of them has opposed spins and no net moment, and the values are for another. The spins lie 7.4 Å or more apart and hardly couple, so they would be paramagnetic at all but the lowest temperatures.", "This is the lowest state found from six collinear starts. The list's distances and energies, per Np, are from rougher runs with fewer k-points, on the structure relaxed from parallel spins. The list leaves out further states, from +0.1 up.", "The electrons with a U may settle in several states, and this is the lowest that a search found in this cell."]}}